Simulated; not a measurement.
{"formula": "CsAu", "space_group": "Pm-3m", "property": "band gap", "method": {"name": "HSE06, without phonons or spin–orbit coupling, but for the values that name the coupling", "program": "dft", "known_error": "In our tests on 150 semiconductors to which it gave 1 to 4 eV, HSE06 missed the measured gap by 0.3 eV on average, and was up to about 1 eV too narrow in ionic ones."}, "notes": ["The change that spin–orbit coupling makes to the gap is from HSE06 made self-consistent with it.", "The remaining notes are on the crystal's structure and ground state.", "A real form can lie above another if it is made at high pressure or temperature. DFT can also misrank two forms, as r²SCAN puts rutile above anatase, and hcp Co above bcc."], "caution": "The crystal's structure or ground state is in some doubt; see the notes after the results.", "values": {"band_gap_eV": 1.17, "gap_type": "indirect", "valence_top_at": "R", "conduction_bottom_at": "X", "least_direct_gap_eV": 1.82, "least_direct_gap_at": "R", "band_gap_with_spin_orbit_eV": 1.14, "least_direct_gap_with_spin_orbit_eV": 1.46}, "measured": ["The measured optical gap is about 2.6 eV, at the lowest exciton peak, with some absorption below it, at an unstated temperature, by optical absorption, taken here to be of the form with space group Pm-3m (Spicer et al., Physical Review, 1959).", "A measured optical gap includes the effect of vibrations, which usually narrow it, by as much as 1 eV in the widest gaps. The exciton's binding lowers it too, and only some calculations include that. It can lie above a calculated one where the gap is indirect or forbidden, or where it is read from a Tauc plot, which depends on the kind of transition that is assumed.", "Measured: band gap 2.5 eV.", "Measured: optical gap 2.5 eV (strong excitonic absorption threshold, weaker absorption at lower energies, optical absorption)."], "structure": {"cell": {"a": 4.274}, "sites": [["Cs", "1a", 0, 0, 0], ["Au", "1b", 0.5, 0.5, 0.5]], "relaxed_in": "r²SCAN", "starting_structure": "a measured one from the Crystallography Open Database"}, "ground_state": {"method": "r²SCAN", "program": "dft", "energy_above_hull_meV_per_atom": 6, "band_gap_eV": 1.32, "band_gap_with_spin_orbit_eV": 1.28, "magnetic_order": "none"}, "notes_on_the_results": {"notes": ["The remaining notes are on the crystal's structure and ground state.", "The crystal lies 6 meV per atom above another structure of this formula, one from Alexandria in space group Cmcm."]}, "run_times": {"this_property": ["HSE06 single point (2 atoms, 256 k-points): 5 s on 16 vCPUs (AMD EPYC).", "HSE06 single point with band energies (2 atoms, 54 k-points, bands at 1 k-point): 8 s on 16 vCPUs (AMD EPYC).", "HSE06+SOC single point with band energies (2 atoms, 54 k-points, bands at 1 k-point): 17 s on 16 vCPUs (AMD EPYC).", "Together these used 8.0 vCPU-minutes."]}}